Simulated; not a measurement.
{"formula": "LaFeRhSi2", "space_group": "I-4m2", "property": "band gap", "method": {"name": "HSE06, without phonons or spin–orbit coupling", "program": "dft", "known_error": "In our tests HSE06 closed several narrow gaps, of up to 0.3 eV, and an optical one of 0.75 eV. A zero can also be false where the real crystal has a lower symmetry."}, "notes": ["The remaining notes are on the crystal's structure and ground state.", "r²SCAN puts the magnetic metals Cr, Fe and Co too low in energy beside many of their compounds, so one that has been made can seem unstable, most of all where that element is among its competing phases.", "r²SCAN can give a metal moments that are too large, or that the real one lacks, and can choose the wrong order."], "caution": "Some of these results are doubtful; see the notes after them.", "structure": {"cell": {"a": 4.121, "c": 10.161}, "sites": [["La", "2a", 0, 0, 0], ["Fe", "2c", 0, 0.5, 0.25], ["Rh", "2d", 0, 0.5, 0.75], ["Si", "4e", 0, 0, 0.3664]], "relaxed_in": "r²SCAN", "starting_structure": "a calculated one from the Materials Project"}, "values": {"band_gap_eV": 0.0}, "ground_state": {"method": "r²SCAN", "program": "dft", "energy_above_hull_meV_per_atom": 42, "band_gap_eV": 0.0, "magnetic_order": "antiferromagnetic"}, "notes_on_the_results": {"notes": ["The moments change markedly in HSE06: one on Fe is 2.79 μB, against 1.91 μB in r²SCAN.", "In a metal a hybrid usually overstates the moments of d electrons, so the larger moment needn't be the right one."]}, "run_times": {"this_property": ["HSE06 single point with band energies (10 atoms, 100 k-points, bands at 9 k-points, spin-polarised): 55 s on 16 vCPUs (AMD EPYC).", "HSE06 single point (10 atoms, 100 k-points, spin-polarised): 49 s on 16 vCPUs (AMD EPYC).", "Together these used 28 vCPU-minutes."]}}